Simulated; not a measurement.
{"formula": "Sr3AgSn2", "space_group": "Pnma", "property": "Bader charges", "method": {"name": "r²SCAN, with Bader's analysis of the density", "program": "our DFT code", "known_error": "In our tests on over 100 crystals, our DFT code's and VASP's mean charges of an element differed by 0.01 e in the median, and by about 0.3 e at most, in perchlorates, where our DFT code's match a calculation with all the electrons."}, "notes": ["Sites are numbered by element in the order of the structure's list, and are given only where an element's atoms differ by 0.05 e or more.", "A Bader charge is not an oxidation state: in a salt it's usually smaller, and in an alloy it also counts how the atoms share the space.", "Our own script averages the atoms' charges, and gives any maximum of the density on a bond between two like atoms of a non-metal or metalloid to those atoms.", "Electrons between the atoms, as in an electride, count as an atom's unless the density has a maximum there.", "The values leave out spin–orbit coupling."], "values": {"mean_charges_e": {"Sr": 1.35, "Ag": -0.81, "Sn": -1.61}, "charges_of_unlike_sites_e": {"Sn1": -1.75, "Sn2": -1.48}, "mean_basin_volumes_Å3": {"Sr": 23.4, "Ag": 30.3, "Sn": 53.0}}, "structure": {"cell": {"a": 13.33, "b": 4.704, "c": 13.171}, "sites": [["Sr", "4c", 0.0511, 0.25, 0.1239], ["Sr", "4c", 0.2148, 0.25, 0.8009], ["Sr", "4c", 0.3816, 0.25, 0.055], ["Ag", "4c", 0.1275, 0.25, 0.3728], ["Sn", "4c", 0.3047, 0.25, 0.494], ["Sn", "4c", 0.4789, 0.25, 0.812]], "relaxed_in": "r²SCAN", "starting_structure": "a calculated one from the Alexandria database"}, "ground_state": {"method": "r²SCAN", "program": "our DFT code", "energy_above_hull_meV_per_atom": 37, "magnetic_order": "none"}, "run_times": {"this_property": ["Our DFT code, r²SCAN single point with Bader charges (24 atoms, 108 k-points): 42 s on 16 vCPUs (Intel Xeon)."]}}